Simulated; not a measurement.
{"formula": "La6AuIn2", "space_group": "P-62m", "property": "magnetic ground state among collinear orders", "method": {"name": "r²SCAN", "program": "dft", "known_error": "On metals with no moment on V to Ni or in an f shell in our tests, it told rightly whether a magnet has a net moment or is an antiferromagnet in 4 of 7, gave moments to 7 of 18 that have no magnetic order, and made weak magnets' moments several times too large. Its competing phases and elements may have used any of our builds. Put on one zero, their energies agreed within 0.13 meV per atom in nine of ten, but about one magnetic run in fifty ended in another state."}, "notes": ["The moments are spins alone, and a site's is that within a sphere whose radius is about 0.4 of its atom's shortest bond.", "A label such as La1 counts that element's sites, in the structure's order.", "The values with spin–orbit coupling rest on a further run, with no atom moved and the spins started along c. All the others leave it out.", "r²SCAN can give a metal moments that are too large, or that the real one lacks, and can choose the wrong order."], "caution": "Some of these results are doubtful; see the notes after them.", "values": {"magnetic_order": "ferrimagnetic", "kind_of_order_is_decided_in_this_method": false, "net_moment_μB_per_formula_unit": 0.95, "magnetisation_T": 0.038, "site_moments_μB": {"La1": [0.17, -0.09], "La2": [0.18, -0.01]}, "spin_polarisation_at_fermi_level_percent": -2, "with_spin_orbit": {"sizes_of_spin_moments_μB": {"La": {"from": 0.01, "to": 0.18}}, "net_spin_moment_μB_per_formula_unit": 0.94}, "without_it_on_the_same_k_points": {"sizes_of_spin_moments_μB": {"La": {"from": 0.01, "to": 0.19}}, "net_spin_moment_μB_per_formula_unit": 0.96}, "list_of_orders": [{"order": "parallel spins (0.3 μB on La)", "energy_meV_per_magnetic_atom": 0}, {"order": "parallel spins on La1 and La2 with the smaller La1 opposed", "energy_meV_per_magnetic_atom": 1.4}, {"order": "spins opposed in none of the La1–La2 pairs at 3.75 Å and 2/3 of the La2–La2 pairs at 6.05 Å (0.2 μB on only 1/3 of the La)", "energy_meV_per_magnetic_atom": 11.3}]}, "structure": {"cell": {"a": 9.252, "c": 3.976}, "sites": [["La", "3f", 0.4016, 0, 0], ["La", "3g", 0.7453, 0, 0.5], ["Au", "1a", 0, 0, 0], ["In", "2d", "1/3", "2/3", 0.5]], "relaxed_in": "r²SCAN", "starting_structure": "a calculated one from the Alexandria database"}, "ground_state": {"method": "r²SCAN", "program": "dft", "energy_above_hull_meV_per_atom": 31}, "notes_on_the_results": {"notes": ["By their coarse meshes of k-points, the list's energies can be several meV off.", "The polarisation is averaged over about 0.1 eV, and is negative since it favours the minority spin.", "The magnetic order is undecided, since the lowest states are too close to rank with confidence. One of them has a net moment of 4.0 μB per formula unit, and the values are for another. Spins are opposed in all of the La1–La2 pairs at 3.75 Å and in none at 3.81 Å.", "This is the lowest state found from 12 collinear starts. The list's distances and energies, per magnetic atom, are from rougher runs with fewer k-points, on the structure relaxed from parallel spins. With the two compared states relaxed and with the full k-points, the best other state whose large spins aren't parallel lies 9.8 meV per magnetic atom higher. The list leaves out the state without moments, which lies at +35. The atoms that count as magnetic here are 2/3 of the La.", "In its magnetic order, a distortion shifts atoms by up to 0.04 Å, which is averaged out in the structure that is given."]}}